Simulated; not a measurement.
{"formula": "Ba2AgAu3Ge4", "space_group": "P-4m2", "property": "orbital make-up of the electronic states", "method": {"name": "r²SCAN, with Löwdin's projections of the states", "program": "our DFT code", "known_error": "In our tests on 61 crystals, our DFT code and VASP agreed within 0.05 eV on a centre and 1 point on a share nine times in ten, but another choice of orbitals often changes a share by 10 to 60% of itself, and typically moves a centre by 0.1 eV, or by 0.3 for an early metal's d and 0.7 for a metal's p."}, "notes": ["Our DFT code projects the states on free atoms' orbitals, made orthogonal by Löwdin's method, and our own script averages over energy, so counts and shares are approximate.", "A shell's centre is the mean energy of the middle 80% of its filled states, over all its element's atoms, and its marks are the means around their 10% and 90% points. Its count includes its share of the bonds, so a formally empty shell has one too.", "Energies are from the Fermi level, and states are counted down to −12 eV, or −17 for Ba 5p, Ge 4s and Ge 4p. A shell may have gaps between its marks, so its centre is a mean and needn't be a level. Weight in a distant band can pull a mark far out, and the centre too.", "Densities of states are of both spins, and are converged to about 5%, except beside narrow peaks and in dips. Those at the Fermi level are averaged over about 0.1 eV, so beside a steep edge they take in its tail.", "The rest of the states lies in shells that aren't named, such as most elements' outer s, or in no orbital, as between the atoms. Most metals' empty p shells aren't projected on, so their neighbours' counts and shares take in part of that weight.", "The empty d shell of Ba is projected on for the shares, and not for the counts.", "The d shell of Ba is wide enough to take in part of the neighbours' states, so its weight at the Fermi level can be too high.", "These states are calculated without spin–orbit coupling, which would split Au 5d and Ba 5p."], "structure": {"cell": {"a": 4.611, "c": 10.718}, "sites": [["Ba", "2g", 0, 0.5, 0.2495], ["Ag", "1a", 0, 0, 0], ["Au", "1b", 0.5, 0.5, 0], ["Au", "2g", 0, 0.5, 0.6233], ["Ge", "1c", 0.5, 0.5, 0.5], ["Ge", "1d", 0, 0, 0.5], ["Ge", "2g", 0, 0.5, 0.8707]], "relaxed_in": "r²SCAN", "starting_structure": "a calculated one from the Alexandria database"}, "values": {"filled_shells": {"Ba 5p": {"electrons_per_atom": 6.0, "centre_eV": -13.35, "lower_mark_eV": -13.5, "upper_mark_eV": -12.3}, "Ag 4d": {"electrons_per_atom": 9.8, "centre_eV": -4.89, "lower_mark_eV": -5.7, "upper_mark_eV": -3.9}, "Au 5d": {"electrons_per_atom": 9.6, "centre_eV": -4.93, "lower_mark_eV": -6.0, "upper_mark_eV": -3.4}, "Ge 4s": {"electrons_per_atom": 1.7, "centre_eV": -8.23, "lower_mark_eV": -10.2, "upper_mark_eV": -2.5}, "Ge 4p": {"electrons_per_atom": 3.2, "centre_eV": -2.78, "lower_mark_eV": -6.5, "upper_mark_eV": -0.4}}, "states_at_the_fermi_level_per_eV_per_atom": 0.4, "mean_states_per_eV_per_atom_in_ranges_from_the_fermi_level": {"−1.5 to 0 eV": 0.51, "−0.3 to 0 eV": 0.47, "0 to 0.3 eV": 0.39, "0 to 1.5 eV": 0.32}, "shares_at_the_fermi_level_percent": {"Ge 4p": 55, "Ba 5d": 20, "Au 5d": 9, "Ge 4s": 5, "Ag 4d": 2, "the rest": 9}, "states_at_the_fermi_level_per_eV_per_atom_of_its_element": {"Ba 5d": 0.4, "Ag 4d": 0.099, "Au 5d": 0.12, "Ge 4s": 0.051, "Ge 4p": 0.55}}, "ground_state": {"method": "r²SCAN", "program": "our DFT code", "energy_above_hull_meV_per_atom": 21, "magnetic_order": "none"}, "notes_on_the_results": {"notes": ["Within 1.5 eV of the Fermi level the density of states, per eV and atom and averaged over about 0.1 eV, is highest (0.59) at −0.80 eV. It stays above half of that from −2.98 to +0.47 eV, which reaches beyond those 1.5 eV. Within 1.5 eV of the Fermi level it is lowest (0.22) at the upper end of that range."]}, "run_times": {"this_property": ["Our DFT code, r²SCAN single point with density of states, 2 runs (10 atoms, 256 k-points, 1,176-point k-mesh for the density of states): 36 to 38 s each on 16 vCPUs (AMD EPYC).", "Of these, the runs added for the analysis of the shells (methods run: r²SCAN) used 10 vCPU-minutes.", "Of these, the runs added for the analysis of the Fermi level (methods run: r²SCAN) used 9.6 vCPU-minutes.", "A calculation may also rest on runs that weren't added for it."]}}